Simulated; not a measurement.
{"formula": "CoPt3", "space_group": "P4/mmm", "property": "plasma frequency and Fermi velocity", "method": {"name": "r²SCAN", "program": "The DFT code and BoltzTraP2 26.3.1", "known_error": "In our tests on 28 metals, its plasma frequencies missed the measured ones by 13% in the median and were mostly too high, most of all in the magnets Fe and FeSn, at 1.7 and 2.6 times the measured."}, "notes": ["BoltzTraP2 interpolated the bands from 774 irreducible k-points. The sums over the Fermi surface are at 300 K, without spin–orbit coupling. The plasma frequency is Drude's, unscreened. All electrons are taken to have one mean free path λ, which isn't calculated. Correlations that make electrons heavier are left out.", "These are the figures of the magnetic order that is given, and can change much with that order.", "The remaining notes are on the crystal's structure and ground state.", "r²SCAN puts the magnetic metals Cr, Fe and Co too low in energy beside many of their compounds, so one that has been made can seem unstable, most of all where that element is among its competing phases.", "r²SCAN can give a metal moments that are too large, or that the real one lacks, and can choose the wrong order."], "structure": {"cell": {"a": 2.722, "c": 7.73}, "sites": [["Co", "1a", 0, 0, 0], ["Pt", "1b", 0, 0, 0.5], ["Pt", "2h", 0.5, 0.5, 0.231]], "relaxed_in": "r²SCAN", "starting_structure": "a calculated one from the Alexandria database"}, "values": {"plasma_frequency_eV": 7.16, "rms_fermi_velocity_1e5_m_per_s": 6.11, "resistivity_times_mean_free_path_1e-16_ohm_m2": 6.55, "lowest_plasma_frequency_eV": 5.79, "highest_plasma_frequency_eV": 7.75, "resistivity_times_mean_free_path_along_best_axis_1e-16_ohm_m2": 5.64, "resistivity_times_mean_free_path_along_worst_axis_1e-16_ohm_m2": 9.66, "spin_polarisation_of_current_percent": 14}, "ground_state": {"method": "r²SCAN", "program": "dft", "energy_above_hull_meV_per_atom": 23, "magnetic_order": "ferromagnetic"}, "notes_on_the_results": {"notes": ["The plasma frequency is 7.75 eV in the ab plane and 5.79 along c, with a root mean square of 7.16.", "The resistivity times λ is 5.64 × 10⁻¹⁶ Ω m² in the ab plane and 9.66 along c, with a harmonic mean of 6.55.", "The mean plasma frequency is 5.40 eV for the majority spin and 4.70 eV for the minority spin, which add in squares. In these sums the two spins have 0.21 and 0.55 states per eV and atom, with root-mean-square velocities of 8.82 and 4.71 × 10⁵ m/s. With one relaxation time, the current's spin polarisation is 14%, in favour of the majority spin.", "The remaining notes are on the crystal's structure and ground state.", "The crystal lies 23 meV per atom above another structure of this formula, a measured one (COD 1524398) in space group Pm-3m."]}, "run_times": {"this_property": ["r²SCAN single point with band energies, 5 runs (4 atoms, 4,624 k-points, spin-polarised): from 15 s (bands at 320 k-points) to 21 s (bands at 774 k-points) on 16 vCPUs (AMD EPYC), summing to 85 s.", "BoltzTraP2, band interpolation and Boltzmann transport, 3 runs (4 atoms, 16 bands): from 24 s (315 irreducible k-points) to 28 s (774 irreducible k-points) on 4 vCPUs (AMD EPYC), summing to 80 s.", "Together these used 28 vCPU-minutes."]}}